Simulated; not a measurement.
{"formula": "Y3Pd2Si3", "space_group": "Cmcm", "property": "Bader charges", "method": {"name": "r²SCAN, with Bader's analysis of the density", "program": "our DFT code", "known_error": "In our tests on over 100 crystals, our DFT code's and VASP's mean charges of an element differed by 0.01 e in the median, and by about 0.3 e at most, in perchlorates, where our DFT code's match a calculation with all the electrons."}, "notes": ["Sites are numbered by element in the order of the structure's list, and are given only where an element's atoms differ by 0.05 e or more.", "A Bader charge is not an oxidation state: in a salt it's usually smaller, and in an alloy it also counts how the atoms share the space.", "Our own script averages the atoms' charges, and gives any maximum of the density on a bond between two like atoms of a non-metal or metalloid to those atoms.", "Electrons between the atoms, as in an electride, count as an atom's unless the density has a maximum there."], "structure": {"cell": {"a": 4.255, "b": 10.407, "c": 14.189}, "sites": [["Y", "4c", 0, 0.1316, 0.25], ["Y", "8f", 0, 0.4087, 0.1096], ["Pd", "8f", 0, 0.2995, 0.5964], ["Si", "4c", 0, 0.8357, 0.25], ["Si", "8f", 0, 0.1052, 0.0392]], "relaxed_in": "r²SCAN", "starting_structure": "a calculated one from the Materials Project"}, "values": {"mean_charges_e": {"Y": 1.69, "Pd": -1.19, "Si": -0.89}, "charges_of_unlike_sites_e": {"Si1": -1.48, "Si2": -0.6}, "mean_basin_volumes_Å3": {"Y": 15.5, "Pd": 22.4, "Si": 21.9}}, "ground_state": {"method": "r²SCAN", "program": "our DFT code", "energy_above_hull_meV_per_atom": 4, "magnetic_order": "none"}, "run_times": {"this_property": ["Our DFT code, r²SCAN single point with Bader charges (16 atoms, 288 k-points): 8 s on 16 vCPUs (AMD EPYC)."]}}